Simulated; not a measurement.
{"formula": "LiCoO2", "space_group": "R-3m", "property": "the elastic constants, and the bulk, shear and Young's moduli", "method": {"name": "small strains, starting from the crystal as relaxed in LAK", "program": "VASP 6.6.1", "run_in": "LAK", "as_run": ["VASP strained the relaxed crystal, in LAK."], "by_quantity": ["bulk modulus: LAK, Hill's mean"], "in_general": "The cell is strained slightly along each independent direction, its atoms are relaxed, and the elastic constants are read from the stresses, in the ground state's own method and magnetic order. The moduli are Hill's means for a dense polycrystal at 0 K. They say how a perfect crystal gives at first, and nothing of when it yields or breaks. Our DFT code, VASP or ABINIT gives the forces and stresses, and our own scripts fit the constants to them. Outside our DFT code they also relax the atoms, and they correct VASP's stress for its cutoff."}, "notes": ["VASP strained the relaxed crystal, in LAK."], "structure": {"cell": {"a": 2.842, "c": 14.102}, "sites": [["Li", "3a", 0, 0, 0], ["Co", "3b", 0, 0, 0.5], ["O", "6c", 0, 0, 0.24]], "relaxed_in": "LAK", "starting_structure": "a measured one from the Crystallography Open Database"}, "values": {"bulk_modulus_in_GPa": 159, "shear_modulus_in_GPa": 97, "Young's_modulus_in_GPa": 241}, "notes_on_the_results": {"notes": ["Elastic constants in GPa (atoms relaxed under strains of about 1%, x along a and y in the plane of a and b): C₁₁ = 394, C₁₂ = 99.0, C₁₃ = 64.8, C₃₃ = 235, C₄₄ = 58.9, C₁₄ = −10.7.", "A polycrystal, by Hill's mean: bulk modulus 159 GPa, shear modulus 96.7 GPa, Young's modulus 241 GPa, Poisson's ratio 0.25."]}, "run_times": {"this_calculation": ["The learned potential PET-OMat, finite-difference Hessian to precondition DFT's relaxation, 4 runs (4 atoms): 8 to 9 s each on 4 vCPUs (AMD EPYC), summing to 35 s.", "VASP, LAK relaxation in a fixed cell for the elastic constants, 4 runs (4 atoms, 500 k-points, 3 steps): 2.2 to 2.6 min each on 4 vCPUs (AMD EPYC), summing to 9.5 min.", "Together these used 40 vCPU-minutes."]}}